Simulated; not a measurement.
{"formula": "Sr4Se3S", "space_group": "R-3m", "property": "point defect", "of": {"defect": "interstitial S"}, "method": {"name": "DD-RSH-CAM supercell at one k-point, with the atoms held where r²SCAN+rVV10 left them after a search in PBEsol, and corrected for its size", "program": "VASP 6.6.1, with our DFT code for the band gap and the permittivities, and pydefect 0.10.1 for the correction"}, "notes": ["Charges from 0 to −2 were calculated, in a supercell of 56 atoms whose images lie 11.6 Å apart. There, at one mean-value k-point, away from Γ, VASP relaxed nine defect structures with PBEsol, and then, with r²SCAN+rVV10, the best at each charge that the defect held. A relaxation stops, often at its first step in the second functional, once it is predicted to gain under 4 meV more in the first or 8 meV in the second, and that gain is counted. One that runs out of steps may have up to 50 meV left. The size correction (after Kumagai and Oba) uses a static permittivity of 10.2.", "VASP then ran DD-RSH-CAM on four of the defect's structures and on the perfect cell, with the atoms held. Those are the states that were stable in r²SCAN or might become so, and the hybrid hasn't tested any other charge. The valence-band top is the perfect cell's highest level, moved by r²SCAN's step from its k-point to the true top, and the gap of 3.8 eV is DD-RSH-CAM's by our DFT code. DD-RSH-CAM's share of exact exchange falls from 100% at short range to 22% at long range, which is the inverse of the crystal's electronic permittivity, and is half way between at 0.4 Å.", "Only its likeliest places were calculated, so a lower one may have been missed. Only the nearest neighbours are listed, so longer bonds may be left out.", "The remaining notes are on the crystal's structure and ground state.", "The gap in r²SCAN+rVV10 is typically 20 to 30% too narrow, by our tests."], "values": {"host_band_gap_eV": 3.78, "stable_charges": [0, -2], "further_charges_may_be_stable": true, "transition_levels": [{"charges": "0/-2", "above_valence_band_eV": 3.29, "below_conduction_band_eV": 0.49}]}, "structure": {"cell": {"a": 4.373, "c": 42.869}, "sites": [["Sr", "6c", 0, 0, 0.127], ["Sr", "6c", 0, 0, 0.3757], ["Se", "3a", 0, 0, 0], ["Se", "6c", 0, 0, 0.2486], ["S", "3b", 0, 0, 0.5]], "relaxed_in": "r²SCAN+rVV10", "starting_structure": "a calculated one from the Materials Project"}, "ground_state": {"method": "r²SCAN+rVV10", "program": "our DFT code", "energy_above_hull_meV_per_atom": 4, "magnetic_order": "none"}, "notes_on_the_results": {"notes": ["As the Fermi level rises through the gap, the defect's charge goes from 0 to −2. (0/−2) lies 3.29 eV above the valence-band top and 0.49 eV below the conduction-band bottom. It takes more than one electron at once (negative U), and there the charge −1 lies 0.42 eV higher. No positive state was found to be stable in the gap.", "Counting from the valence-band top, the study from r²SCAN+rVV10's energies, in HSE06's gap of 3.1 eV, has (0/−2) at 2.72 eV. That puts (0/−2) 0.37 eV below HSE06's conduction-band bottom.", "At a charge of −2, it has 4 Sr at 2.66 to 2.68 Å, 1 Se at 3.11 Å and 3 S at 3.13 Å. At a charge of 0, it has 1 S at 2.08 Å, and one S atom has moved 1.0 Å away from it.", "No run was made at a positive charge, since the search stops where PBEsol shows no level of the defect's own for more holes, so such a state isn't ruled out."], "on_the_method": {"known_error": "This sort of defect wasn't checked systematically, but donors' levels deeper than 0.1 eV were 0.4 eV from measured ones on average, and anion vacancies' 0.2 eV."}}, "run_times": {"this_property": ["Our DFT code, r²SCAN DFPT permittivity and Born charges with their ground state (8 atoms, 49 k-points, further k-points of its own for the field's response): 29 s on 4 vCPUs (Intel Xeon 6975P-C).", "Our DFT code, RPA@r²SCAN dielectric matrix at one q-point with its ground state (8 atoms, 4 k-points, 987 empty bands, 150 eV screening cutoff): 20 s on 16 vCPUs (Intel Xeon).", "Our DFT code, DD-RSH-CAM single point (8 atoms, 49 k-points): 60 s on 16 vCPUs (Intel Xeon).", "Our DFT code, DD-RSH-CAM's screened stand-in single point with band energies (8 atoms, 49 k-points, bands at 1 k-point): 51 s on 16 vCPUs (Intel Xeon).", "Our DFT code, r²SCAN single point, 2 runs (8 atoms): 5 s (49 k-points) and 12 s (196 k-points) on 4 vCPUs (AMD EPYC).", "Our DFT code, r²SCAN single point with band energies, 2 runs (8 atoms, 49 k-points): 9 s (bands at 9 k-points) and 11 s (bands at 41 k-points) on 4 vCPUs (AMD EPYC).", "Our DFT code, HSE06 single point with band energies (8 atoms, 49 k-points, bands at 1 k-point): 26 s on 16 vCPUs (AMD EPYC).", "Our DFT code, r²SCAN single point with band energies (8 atoms, 100 k-points, bands at 4 k-points): 16 s on 4 vCPUs (Intel Xeon).", "Our DFT code, r²SCAN DFPT Γ-point phonons, permittivity and Born charges with their ground state (8 atoms, 49 k-points, further k-points of its own for the field's response): 14 s on 16 vCPUs (AMD EPYC).", "pydefect, finite-size charge corrections, 16 runs: 2 to 4 s each on 4 vCPUs, summing to 40 s.", "Its runs, timed or not, include those on the perfect crystal, and the semilocal search for the defect's structures."]}}